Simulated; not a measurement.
{"property": "hyperfine couplings of a paramagnetic defect, as ESR and ENDOR would see them", "host": "4H-SiC", "formula": "SiC", "defect": "vanadium (V, which isn't a vacancy) on a site of Si next to a vacancy of Si", "symbol": "V_Si–v_Si", "charge": -2, "spin_S": "1/2", "lies_on": "the hexagonal site of Si and the quasi-cubic site of Si", "method": "Every coupling is calculated by DFT, and not measured, in the plane-wave PAW program VASP 6.6.1 (a patched build), with the tensors as in Szász, Hornos, Marsman and Gali (Phys. Rev. B 88, 075202). Each is under its method's name: the screened hybrid HSE06; DD-PBE0, an unscreened hybrid with a share of 1/ε∞ = 0.151 of exact exchange (with ε∞ from r²SCAN in our DFT code); the meta-GGA r²SCAN; or the GGA PBEsol. With less exact exchange a trapped carrier tends to spread further. The cell has 160 sites, on r²SCAN's lattice from our DFT code, with the Γ point alone, a cutoff of 400 eV and the PAW files C, Si_GW and V_pv. The starting structure and the spin came from an earlier search over sites, shapes and spins, in r²SCAN and HSE06 in our DFT code. HSE06 relaxed it at that spin, aiming at forces under 0.05 eV/Å. Each method was then made self-consistent at that one structure and spin, from HSE06's orbitals. To show the one k-point's error, which is probably smaller in the hybrids, PBEsol was also run on a 2×2×2 Monkhorst–Pack mesh. The contact term includes VASP's perturbative term for the core's polarisation at C and V, which VASP finds with a GGA's potential in every method. It leaves out the frozen core's polarisation at Si. The calculation is scalar-relativistic, with no spin–orbit coupling, and so has no g shift and no orbital term. It has no vibrations either. Nuclear spins, moments and abundances are from EasySpin's table, after Stone (IAEA INDC(NDS)-0658 and 0650). For V the quadrupole moment is from Stone's later table (INDC(NDS)-0833).", "lab_check": "For transition-metal guests' own nuclei, the method missed its check against 28 measured couplings: HSE06's median error in a coupling's size was 39%, with 8 within 30%. DD-PBE0's was 39%, r²SCAN's 51% and PBEsol's 48%. Even the 16 d³ and d⁵ ions of V to Fe, which have little orbital moment, were all too small in size in HSE06, by 30 to 57%. The 5 d⁷ and d⁸ ions of Co, Ni and Cu, whose orbital term is left out, were all too large, by 15 to 216%. For nuclei other than transition-metal guests' own, the method passed its check against 73 measured couplings of 45 centres: HSE06's median error in a coupling's size was 7%, with 65 within 30%. DD-PBE0's was 7%, r²SCAN's 10% and PBEsol's 19%. HSE06's median error in 16 measured quadrupole couplings' sizes was 8%, and 58 of 71 centres had the point group of their source's model. Signs weren't checked, and many of the measured values were read from abstracts or from others' tables. Another 8 measured centres have no finished calculation.", "known_error": "In tests in HSE06 on a few centres, the largest coupling of the atom with the most spin changed by up to 7% in a cell twice as large (5 centres, in SiC, AlN, Si₃N₄ and HfO₂), by up to 3% with a higher cutoff and finer grids (9 centres), and by under 1% when relaxed further (10). In the first two of those tests, weaker couplings changed by up to 11% and 6%. All of those were at the Γ point. For five more centres in smaller cells of InGaZnO₄, In₂O₃ and ZnO, three of them at a mean-value point, the higher cutoff and finer grids changed none by over 4%. In narrower gaps the spin reaches further, and the errors are larger: for Se⁺ in Si, in PBEsol, 512 sites on a mesh changed the nearest Si's coupling by about 20%, and a weaker one by over a factor of two. Each PAW file was tested on a few small radicals or free ions, against all-electron X2C in PySCF in the same functional, with the coupling's operator by our own code. Each isotope below has VASP's error in a for the worst test with s-like spin, and for the worst with pure p or d spin, whose a comes from polarisation alone, where there was such a test. Those errors are percentages of the all-electron HSE06 value, and a positive one lies on the side away from zero. With p or d spin, much of r²SCAN's and PBEsol's difference from HSE06 in a is this error in the core's treatment, so b and the atoms' spins compare the functionals more fairly. The field gradients weren't tested in that way. Quadrupole couplings of B, Zn, Ga, Ge and In may be somewhat off. Searching 61 defects again, with three times the random moves, found a lower state at 7 of their 183 stable charges (4%).", "definitions": "Couplings are for H = S·A·I, with the state's whole spin S, and include the sign of the isotope's magnetic moment. The isotropic part a is the contact term. The axial part b is half of the dipolar principal value of largest size, so an axial tensor has a + 2b along its axis and a − b across it. At g = 2, 28.0 MHz splits a line by 1 mT. Vzz is the electric field gradient's principal value of largest size, and η is |Vxx − Vyy|/|Vzz|. In the methods other than HSE06, b and Vzz are from the principal values whose axes lie nearest to HSE06's. An atom's spin is the net spin, in electrons, of all the space that is nearer to it than to any other atom, so a vacancy's is shared among its neighbours. The parts by angular momentum are those within its PAW sphere, which misses much of a diffuse orbital and can take in some of a neighbour's. Places are in Å from the defect's middle. They and the axes are in the Cartesian frame of the primitive cell below. A small v is a vacancy.", "notes": ["Another state, with S = 3/2, was relaxed too, and in HSE06 lies 0.02 eV above this one, which is too close to tell which is the ground state.", "Spin lies in the d shell of V. Except in high-spin d⁵ and octahedral d³, the missing orbital term can change its couplings by up to a factor of three, or even their sign."], "structure_in_HSE06": {"in_words": "One V lies on a 4-fold site of Si, with 4 C at 1.77 to 2.08 Å. A 4-fold site of Si is empty, 2.88 Å from the V.", "atoms_as_element_x_y_z_spin": ["V -0.75 -0.43 1.15 -0.07", "C 0.77 0.44 0.98 0.05", "C -0.76 -2.33 0.72 0.00", "C -2.41 0.50 0.72 0.00", "C 2.40 -0.49 -1.80 0.18", "C -0.91 -0.51 -1.76 0.01", "C 0.76 2.39 -1.84 0.62", "C -0.80 -0.46 3.23 0.00"]}, "spin_on_all_atoms_by_element": {"HSE06": {"C": 1.04, "Si": 0.04, "V": -0.07}, "DD-PBE0": {"C": 0.99, "Si": 0.05, "V": -0.04}, "r²SCAN": {"C": 1.0, "Si": 0.03, "V": -0.03}, "PBEsol": {"C": 0.94, "Si": 0.07, "V": -0.01}, "PBEsol on the mesh": {"C": 0.93, "Si": 0.08, "V": -0.01}}, "isotopes": {"⁵¹V": {"I": "7/2", "γ/2π_MHz/T": 11.213, "Q_barn": -0.052, "natural_abundance_percent": 99.75, "tests_on_radicals": {"with pure d spin": {"all_electron_a_in_HSE06_MHz": -278, "VASP's_error_percent": {"HSE06": 1, "PBEsol": 5}}}}, "¹³C": {"I": "1/2", "γ/2π_MHz/T": 10.708, "natural_abundance_percent": 1.07, "tests_on_radicals": {"with s-like spin": {"all_electron_a_in_HSE06_MHz": 288, "VASP's_error_percent": {"HSE06": 1, "r²SCAN": 9, "PBEsol": 5}}, "with pure p spin": {"all_electron_a_in_HSE06_MHz": 83.2, "VASP's_error_percent": {"HSE06": 5, "r²SCAN": 40, "PBEsol": 19}}, "VASP's_error_in_b_in_HSE06_percent": 3}}, "²⁹Si": {"I": "1/2", "γ/2π_MHz/T": -8.465, "natural_abundance_percent": 4.6832, "tests_on_radicals": {"with s-like spin": {"all_electron_a_in_HSE06_MHz": -416, "VASP's_error_percent": {"HSE06": 1, "r²SCAN": -5, "PBEsol": 2}}, "with pure p spin": {"all_electron_a_in_HSE06_MHz": -145, "VASP's_error_percent": {"HSE06": 3, "r²SCAN": -15, "PBEsol": 8}}, "VASP's_error_in_b_in_HSE06_percent": -1}}}, "about_the_shells": "No symmetry was imposed on the runs. The approximate point group has those of the crystal's operations that keep the nearby atoms within 0.07 Å (0.2 Å in a flexible network, if its bonds match), and the main spins and their couplings within 15%, in HSE06 or on a mesh if one was run. Spins and tensors are averaged over it, since the supercell and its k-point often have less symmetry than the defect. Where they split like nuclei by more than that, the group found is too low. A shell is the nuclei of one element that lie about as far from the defect's middle and whose principal values match within about 5% of the largest, by symmetry or by chance. Its values are their mean, and its place, neighbours and axis are those of one of them. Only the defect's own atoms, those with the most spin and the most strongly coupled are given, and none that lies nearly as close to the defect's image in the next cell. The values are for one frozen structure, whose spin can be gathered on fewer atoms than ESR finds. A real centre that hops or tunnels between like distortions shows their average, and one on another of the host's sites may differ.", "approximate_point_group": "C1", "shells": [{"nucleus": "⁵¹V", "count": 1, "role": "the defect's own", "place_Å": "-0.75 -0.43 1.15", "from_the_nearest_atom_with_the_most_spin_Å": 4.38, "neighbours": "4 C at 1.77 to 2.08 Å", "spin_on_each_atom": {"HSE06": -0.075, "DD-PBE0": -0.038, "r²SCAN": -0.034, "PBEsol": -0.013, "PBEsol on the mesh": -0.011}, "spin_in_its_sphere_in_HSE06": {"s": -0.001, "d": -0.074}, "isotropic_a_MHz": {"HSE06": 3.11, "DD-PBE0": 1.11, "r²SCAN": -0.76, "PBEsol": 0.39, "PBEsol on the mesh": 0.56}, "core's_part_of_a_in_HSE06_MHz": 19.2, "axial_b_MHz": {"HSE06": 5.86, "DD-PBE0": 3.09, "r²SCAN": 2.62, "PBEsol": 1.37, "PBEsol on the mesh": 1.09}, "principal_values_in_HSE06_MHz": [14.8, -6.29, 0.78], "axis_of_b_in_HSE06": "-0.49 0.87 -0.05", "quadrupole_coupling_eQVzz/h_MHz": {"HSE06": 10.4, "DD-PBE0": 10.5, "r²SCAN": 10.3, "PBEsol": 10.5, "PBEsol on the mesh": 10.7}, "η_in_HSE06": 0.47}, {"nucleus": "¹³C", "count": 1, "role": "the one with the most spin in HSE06", "place_Å": "0.76 2.39 -1.84", "neighbours": "3 Si at 1.82 to 1.83 Å", "spin_on_each_atom": {"HSE06": 0.62, "DD-PBE0": 0.567, "r²SCAN": 0.598, "PBEsol": 0.473, "PBEsol on the mesh": 0.483}, "spin_in_its_sphere_in_HSE06": {"s": 0.027, "p": 0.31}, "isotropic_a_MHz": {"HSE06": 120, "DD-PBE0": 105, "r²SCAN": 155, "PBEsol": 81.1, "PBEsol on the mesh": 86.6}, "core's_part_of_a_in_HSE06_MHz": -62.3, "axial_b_MHz": {"HSE06": 54.5, "DD-PBE0": 50.4, "r²SCAN": 54.3, "PBEsol": 41.4, "PBEsol on the mesh": 41.8}, "principal_values_in_HSE06_MHz": [229, 65.9, 65.6], "axis_of_b_in_HSE06": "-0.05 0.96 -0.29"}, {"nucleus": "¹³C", "count": 1, "place_Å": "2.40 -0.49 -1.80", "from_the_nearest_atom_with_the_most_spin_Å": 3.31, "neighbours": "3 Si at 1.79 to 1.81 Å", "spin_on_each_atom": {"HSE06": 0.182, "DD-PBE0": 0.213, "r²SCAN": 0.198, "PBEsol": 0.25, "PBEsol on the mesh": 0.208}, "spin_in_its_sphere_in_HSE06": {"s": 0.011, "p": 0.096}, "isotropic_a_MHz": {"HSE06": 56.9, "DD-PBE0": 60.2, "r²SCAN": 66.7, "PBEsol": 61.6, "PBEsol on the mesh": 55.7}, "core's_part_of_a_in_HSE06_MHz": -18.8, "axial_b_MHz": {"HSE06": 16.8, "DD-PBE0": 19.4, "r²SCAN": 18.4, "PBEsol": 21.9, "PBEsol on the mesh": 17.8}, "principal_values_in_HSE06_MHz": [90.6, 40.2, 40.0], "axis_of_b_in_HSE06": "0.74 -0.63 -0.24"}, {"nucleus": "²⁹Si", "count": 1, "place_Å": "-0.79 3.07 -1.15", "from_the_nearest_atom_with_the_most_spin_Å": 1.83, "neighbours": "4 C at 1.83 to 1.91 Å", "spin_on_each_atom": {"HSE06": 0.009, "DD-PBE0": 0.011, "r²SCAN": 0.006, "PBEsol": 0.013, "PBEsol on the mesh": 0.014}, "spin_in_its_sphere_in_HSE06": {"s": -0.003, "p": -0.006, "d": 0.011}, "isotropic_a_MHz": {"HSE06": 30.7, "DD-PBE0": 26.4, "r²SCAN": 29.1, "PBEsol": 19.6}, "axial_b_MHz": {"HSE06": 1.07, "DD-PBE0": 0.92, "r²SCAN": 0.99, "PBEsol": 0.57, "PBEsol on the mesh": 0.5}, "principal_values_in_HSE06_MHz": [32.8, 30.6, 28.6]}, {"nucleus": "²⁹Si", "count": 1, "place_Å": "2.30 3.09 -1.15", "from_the_nearest_atom_with_the_most_spin_Å": 1.82, "neighbours": "4 C at 1.82 to 1.91 Å", "spin_on_each_atom": {"HSE06": 0.007, "DD-PBE0": 0.007, "r²SCAN": 0.004, "PBEsol": 0.009, "PBEsol on the mesh": 0.011}, "spin_in_its_sphere_in_HSE06": {"s": -0.003, "p": -0.007, "d": 0.01}, "isotropic_a_MHz": {"HSE06": 28.5, "DD-PBE0": 24.4, "r²SCAN": 27.0, "PBEsol": 18.4, "PBEsol on the mesh": 18.6}, "axial_b_MHz": {"HSE06": 0.76, "DD-PBE0": 0.61, "r²SCAN": 0.69, "PBEsol": 0.34, "PBEsol on the mesh": 0.38}, "principal_values_in_HSE06_MHz": [30.0, 28.1, 27.3], "axis_of_b_in_HSE06": "0.34 0.93 -0.12"}, {"nucleus": "²⁹Si", "count": 1, "place_Å": "0.76 2.20 -3.66", "from_the_nearest_atom_with_the_most_spin_Å": 1.83, "neighbours": "4 C at 1.83 to 1.91 Å", "spin_on_each_atom": {"HSE06": 0.005, "DD-PBE0": 0.006, "r²SCAN": 0.003, "PBEsol": 0.008, "PBEsol on the mesh": 0.008}, "spin_in_its_sphere_in_HSE06": {"s": -0.003, "p": -0.008, "d": 0.009}, "isotropic_a_MHz": {"HSE06": 27.7, "DD-PBE0": 23.8, "r²SCAN": 26.5, "PBEsol": 18.0, "PBEsol on the mesh": 18.3}, "axial_b_MHz": {"HSE06": 0.56, "DD-PBE0": 0.42, "r²SCAN": 0.49, "PBEsol": 0.22, "PBEsol on the mesh": 0.24}, "principal_values_in_HSE06_MHz": [28.8, 27.3, 27.0], "axis_of_b_in_HSE06": "-0.03 -0.63 0.77"}, {"nucleus": "¹³C", "count": 1, "place_Å": "-0.79 4.88 -1.78", "from_the_nearest_atom_with_the_most_spin_Å": 2.93, "neighbours": "4 Si at 1.88 to 1.91 Å", "spin_on_each_atom": {"HSE06": 0.048, "DD-PBE0": 0.048, "r²SCAN": 0.049, "PBEsol": 0.05, "PBEsol on the mesh": 0.042}, "spin_in_its_sphere_in_HSE06": {"s": 0.003, "p": 0.029}, "isotropic_a_MHz": {"PBEsol": 9.62, "PBEsol on the mesh": 15.2}, "core's_part_of_a_in_HSE06_MHz": -6.06, "axial_b_MHz": {"HSE06": 5.69, "DD-PBE0": 5.76, "r²SCAN": 5.91, "PBEsol": 5.77, "PBEsol on the mesh": 4.42}, "principal_values_in_HSE06_MHz": [24.9, 7.86, 7.75], "axis_of_b_in_HSE06": "-0.33 0.94 -0.12"}, {"nucleus": "¹³C", "count": 1, "place_Å": "2.30 4.89 -1.78", "from_the_nearest_atom_with_the_most_spin_Å": 2.93, "neighbours": "4 Si at 1.87 to 1.91 Å", "spin_on_each_atom": {"HSE06": 0.029, "DD-PBE0": 0.028, "r²SCAN": 0.029, "PBEsol": 0.026, "PBEsol on the mesh": 0.03}, "spin_in_its_sphere_in_HSE06": {"s": 0.002, "p": 0.016}, "isotropic_a_MHz": {"HSE06": 13.4, "DD-PBE0": 11.8, "r²SCAN": 14.5, "PBEsol": 10.2, "PBEsol on the mesh": 12.3}, "core's_part_of_a_in_HSE06_MHz": -3.06, "axial_b_MHz": {"HSE06": 3.18, "DD-PBE0": 3.01, "r²SCAN": 3.24, "PBEsol": 2.77, "PBEsol on the mesh": 3.11}, "principal_values_in_HSE06_MHz": [19.7, 10.3, 10.1], "axis_of_b_in_HSE06": "0.26 0.96 -0.15"}], "agreement_between_methods": {"about": "Each is against HSE06. The overlap is 1 − Σ|s − s′|/Σ(|s| + |s′|) over all atoms, and is 1 where their spins are the same. The counts and the mean are over the shells above that have a principal value of 5 MHz or more in HSE06, and the mean is of the changes' sizes, in the principal value whose axis lies nearest to that of HSE06's largest.", "DD-PBE0": {"overlap_of_the_atoms'_spins": 0.92, "shells_with_the_same_sign_of_a": "8 of 8", "same_strongest_shell": true, "mean_change_in_the_largest_principal_value_percent": 16}, "r²SCAN": {"overlap_of_the_atoms'_spins": 0.94, "shells_with_the_same_sign_of_a": "7 of 8", "same_strongest_shell": true, "mean_change_in_the_largest_principal_value_percent": 17}, "PBEsol": {"overlap_of_the_atoms'_spins": 0.81, "shells_with_the_same_sign_of_a": "8 of 8", "same_strongest_shell": true, "mean_change_in_the_largest_principal_value_percent": 34}}, "host_crystal": {"space_group": "P6_3mc", "primitive_cell_Å": ["3.0779 0.0000 0.0000", "-1.5390 2.6655 0.0000", "0.0000 0.0000 10.0772"], "supercell_matrix": [[0, 4, 0], [2, -1, -1], [-5, -2, 0]], "nearest_image_Å": 12.3}, "run_times": ["a rough start in PBEsol or PBEsol+U, an HSE06 relaxation, and the couplings in HSE06 and then in the three other methods, and in PBEsol on a mesh, in VASP (159 atoms): 12,364 s on 16 vCPUs (AMD EPYC).", "a rough start in PBEsol or PBEsol+U and an HSE06 relaxation of the other state, in VASP (159 atoms): 1,829 s on 16 vCPUs (Intel Xeon)."]}